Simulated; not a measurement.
{"formula": "Zr2Ni2GaSb", "space_group": "I-42d", "property": "infrared spectrum", "method": {"name": "r²SCAN, from the harmonic vibrations at Γ and the Born charges", "program": "dft", "known_error": "In our tests of r²SCAN on 200 measured infrared and Raman lines of 41 crystals, half of the frequencies were within 1.6% and nine in ten within 7%, soft ones worst, but no intensity was compared with a measurement."}, "notes": ["By symmetry, the optical modes are 2A1 + 4B1, seen in Raman spectra alone; 4B2 + 10E, seen in both Raman and infrared spectra; and 3A2, seen in neither.", "Only a few kinds of bond are examined in naming a mode's motion, so it may also stretch others.", "The lines are at their harmonic, transverse frequencies. Stability away from Γ wasn't calculated. Intensities are areas, averaged over directions and for a mole of the formula as it's written. A relative one has the largest as 100, and is null where symmetry forbids the line. Brackets give the direction of the field that is absorbed. Only the main shares of the kinetic energy are given.", "The values leave out spin–orbit coupling.", "The remaining notes are on the crystal's structure and ground state.", "In an intermetallic compound, boride, carbide or silicide of a transition metal, the gap in r²SCAN can be too wide as well as too narrow."], "values": {"infrared_active_lines": 14, "strongest_line_cm-1": 232, "its_intensity_km_per_mol": 676, "total_intensity_km_per_mol": 1863, "highest_polar_longitudinal_frequency_cm-1": 267, "lines": [{"frequency_cm-1": 107, "symmetry": "B1", "relative_intensity": null, "raman_active": true, "kinetic_energy": "Sb 44%, Zr 41%"}, {"frequency_cm-1": 108, "symmetry": "E (⊥ c)", "relative_intensity": 0, "raman_active": true, "kinetic_energy": "Sb 43%, Zr 40%, Ga 16%"}, {"frequency_cm-1": 115, "symmetry": "E (⊥ c)", "relative_intensity": 0, "raman_active": true, "kinetic_energy": "Zr 56%, Ga 33%"}, {"frequency_cm-1": 128, "symmetry": "E (⊥ c)", "relative_intensity": 0, "raman_active": true, "kinetic_energy": "Sb 44%, Zr 36%, Ga 20%"}, {"frequency_cm-1": 157, "symmetry": "B2 (∥ c)", "relative_intensity": 0, "raman_active": true, "kinetic_energy": "Sb 58%, Ga 23%"}, {"frequency_cm-1": 165, "symmetry": "B1", "relative_intensity": null, "raman_active": true, "kinetic_energy": "Ga 51%, Sb 33%"}, {"frequency_cm-1": 170, "symmetry": "E (⊥ c)", "relative_intensity": 2, "raman_active": true, "kinetic_energy": "Ni 64%, Ga 25%"}, {"frequency_cm-1": 178, "symmetry": "E (⊥ c)", "relative_intensity": 1, "raman_active": true, "kinetic_energy": "Ni 66%, Zr 22%"}, {"frequency_cm-1": 179, "symmetry": "A2", "relative_intensity": null, "raman_active": false, "kinetic_energy": "Zr 73%, Ni 27%"}, {"frequency_cm-1": 179, "symmetry": "A1", "relative_intensity": null, "raman_active": true, "kinetic_energy": "Zr 73%, Ni 27%"}, {"frequency_cm-1": 194, "symmetry": "E (⊥ c)", "relative_intensity": 6, "raman_active": true, "kinetic_energy": "Ga 50%, Zr 25%"}, {"frequency_cm-1": 205, "symmetry": "B2 (∥ c)", "relative_intensity": 13, "raman_active": true, "kinetic_energy": "Ga 61%, Ni 25%"}, {"frequency_cm-1": 207, "symmetry": "A2", "relative_intensity": null, "raman_active": false, "kinetic_energy": "Ni 77%, Zr 23%"}, {"frequency_cm-1": 212, "symmetry": "A1", "relative_intensity": null, "raman_active": true, "kinetic_energy": "Ni 73%, Zr 27%"}, {"frequency_cm-1": 216, "symmetry": "B2 (∥ c)", "relative_intensity": 28, "raman_active": true, "kinetic_energy": "Ni 64%, Zr 28%"}, {"frequency_cm-1": 217, "symmetry": "E (⊥ c)", "relative_intensity": 8, "raman_active": true, "kinetic_energy": "Zr 43%, Ga 29%, Ni 28%"}, {"frequency_cm-1": 225, "symmetry": "B1", "relative_intensity": null, "raman_active": true, "kinetic_energy": "Ni 80%, Sb 15%", "motion": "stretches Ni–Sb"}, {"frequency_cm-1": 232, "symmetry": "E (⊥ c)", "relative_intensity": 100, "raman_active": true, "kinetic_energy": "Ni 55%, Zr 27%, Sb 17%", "motion": "stretches Ni–Sb"}, {"frequency_cm-1": 234, "symmetry": "A2", "relative_intensity": null, "raman_active": false, "kinetic_energy": "Ni 95%", "motion": "stretches Ni–Sb"}, {"frequency_cm-1": 237, "symmetry": "B1", "relative_intensity": null, "raman_active": true, "kinetic_energy": "Zr 48%, Ga 35%"}, {"frequency_cm-1": 244, "symmetry": "B2 (∥ c)", "relative_intensity": 49, "raman_active": true, "kinetic_energy": "Ni 74%, Zr 20%", "motion": "stretches Ni–Sb"}, {"frequency_cm-1": 244, "symmetry": "E (⊥ c)", "relative_intensity": 51, "raman_active": true, "kinetic_energy": "Zr 63%, Sb 18%, Ni 15%"}, {"frequency_cm-1": 252, "symmetry": "E (⊥ c)", "relative_intensity": 16, "raman_active": true, "kinetic_energy": "Zr 45%, Ni 30%, Sb 25%", "motion": "stretches Ni–Sb"}]}, "structure": {"cell": {"a": 6.005, "c": 11.986}, "sites": [["Zr", "8c", 0, 0, 0.2427], ["Ni", "8d", 0.2495, 0.25, 0.125], ["Ga", "4a", 0, 0, 0], ["Sb", "4b", 0, 0, 0.5]], "relaxed_in": "r²SCAN", "starting_structure": "a calculated one from the Open Quantum Materials Database"}, "ground_state": {"method": "r²SCAN", "program": "dft", "energy_above_hull_meV_per_atom": 0, "magnetic_order": "none"}, "notes_on_the_results": {"notes": ["The Born charges, as means over directions and each element's atoms, are 2.69 for Zr, −3.65 for Ni, 0.87 for Ga and 1.04 for Sb. A line's dipole needn't follow from the mean Born charges, since their principal values run from 2.21 to 3.20 for Zr."]}, "run_times": {"this_property": ["r²SCAN DFPT Γ-point phonons, permittivity and Born charges with their ground state (12 atoms, 200 k-points, further k-points of its own for the field's response): 2.3 min on 16 vCPUs (AMD EPYC)."]}}